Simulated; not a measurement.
{"formula": "C26H36B10O8", "space_group": "P-1", "property": "relaxed structure and formation energy", "method": {"name": "r²SCAN+rVV10", "program": "dft", "known_error": "On molecular and organic crystals with hydrogen in our tests, none with a Hubbard U, it put 14 formation energies 0.1 eV per atom below their measured enthalpies, and made volumes 5% too small, on average. Its competing phases and elements may have used any of our builds. Put on one zero, their energies agreed within 0.13 meV per atom in nine of ten, but about one magnetic run in fifty ended in another state."}, "notes": ["The hull is built from a list of measured and predicted phases of these elements, in the same method. Most of those were relaxed by a learned potential and then loosely by DFT, which in a few left the potential's cell as it was.", "The formation energy leaves out zero-point energy, which matters with so much hydrogen.", "The cohesive energy is relative to free atoms, and not to free molecules.", "An organic compound can lie far above the hull and still keep, since its bonds change only over high barriers.", "The groups are judged by their atoms' distances, and leave out bonds to metals.", "A label such as C1 counts that element's sites, in the structure's order.", "The formation energy is relative to graphite, H₂ molecules, α-rhombohedral B and O₂ molecules.", "Our list of phases has no other structure of this formula, so none was compared.", "In a crystal of molecules, the gap in r²SCAN+rVV10 was typically 35 to 45% narrower than by G₀W₀ in our tests."], "structure": {"cell": {"a": 6.887, "b": 10.429, "c": 10.804, "alpha": 111.12, "beta": 95.35, "gamma": 103.35}, "sites": [["C", "2i", 0.0561, 0.4896, 0.3599], ["C", "2i", 0.1191, 0.3474, 0.1306], ["C", "2i", 0.1205, 0.4792, 0.2281], ["C", "2i", 0.1712, 0.1967, 0.9069], ["C", "2i", 0.1841, 0.34, 0.0104], ["C", "2i", 0.1893, 0.6027, 0.2038], ["C", "2i", 0.2043, 0.0698, 0.6828], ["C", "2i", 0.2539, 0.4641, 0.9874], ["C", "2i", 0.2565, 0.5955, 0.0845], ["C", "2i", 0.3134, 0.1016, 0.5781], ["C", "2i", 0.3268, 0.7248, 0.0543], ["C", "2i", 0.3595, 0.0978, 0.2404], ["C", "2i", 0.37, 0.9718, 0.1205], ["H", "2i", 0.0517, 0.7502, 0.4408], ["H", "2i", 0.0416, 0.0174, 0.6434], ["H", "2i", 0.0665, 0.2486, 0.1452], ["H", "2i", 0.1752, 0.764, 0.7306], ["H", "2i", 0.1894, 0.7057, 0.2769], ["H", "2i", 0.2037, 0.0866, 0.2567], ["H", "2i", 0.2538, 0.1735, 0.5432], ["H", "2i", 0.2637, 0.3317, 0.3925], ["H", "2i", 0.2663, 0.0015, 0.7216], ["H", "2i", 0.2659, 0.9559, 0.0304], ["H", "2i", 0.3059, 0.5046, 0.7029], ["H", "2i", 0.2945, 0.0019, 0.4911], ["H", "2i", 0.304, 0.4599, 0.8945], ["H", "2i", 0.4029, 0.6452, 0.4931], ["H", "2i", 0.4114, 0.1943, 0.2204], ["H", "2i", 0.4576, 0.1108, 0.3322], ["H", "2i", 0.4757, 0.1512, 0.6192], ["H", "2i", 0.4768, 0.0179, 0.9007], ["B", "2i", 0.0293, 0.6488, 0.4689], ["B", "2i", 0.1072, 0.6574, 0.6324], ["B", "2i", 0.155, 0.3991, 0.4421], ["B", "2i", 0.1856, 0.5026, 0.6162], ["B", "2i", 0.2397, 0.5883, 0.504], ["O", "2i", 0.1149, 0.085, 0.9214], ["O", "2i", 0.2265, 0.2052, 0.7932], ["O", "2i", 0.3092, 0.8439, 0.1498], ["O", "2i", 0.3922, 0.7226, 0.9533]], "relaxed_in": "r²SCAN+rVV10", "before_relaxation": {"source": "a measured one from the Crystallography Open Database", "space_group": "P-1", "cell": {"a": 7.06, "b": 10.487, "c": 10.877, "alpha": 111.53, "beta": 93.92, "gamma": 103.99}, "sites": [["C", "2i", 0.0593, 0.4914, 0.3614], ["C", "2i", 0.1223, 0.3508, 0.1319], ["C", "2i", 0.1235, 0.4822, 0.2297], ["C", "2i", 0.1739, 0.1995, 0.9086], ["C", "2i", 0.1854, 0.3433, 0.0115], ["C", "2i", 0.1896, 0.6054, 0.2054], ["C", "2i", 0.2086, 0.0726, 0.6858], ["C", "2i", 0.2528, 0.467, 0.9884], ["C", "2i", 0.2546, 0.5975, 0.0855], ["C", "2i", 0.3101, 0.1038, 0.5798], ["C", "2i", 0.3241, 0.7269, 0.0554], ["C", "2i", 0.3535, 0.0948, 0.2373], ["C", "2i", 0.3655, 0.9722, 0.1212], ["H", "2i", 0.0542, 0.7491, 0.4513], ["H", "2i", 0.0668, 0.0206, 0.6494], ["H", "2i", 0.0781, 0.266, 0.1476], ["H", "2i", 0.1707, 0.7599, 0.7216], ["H", "2i", 0.1904, 0.6955, 0.2709], ["H", "2i", 0.2162, 0.081, 0.2525], ["H", "2i", 0.2511, 0.1662, 0.5514], ["H", "2i", 0.2525, 0.3322, 0.3997], ["H", "2i", 0.2703, 0.0125, 0.7177], ["H", "2i", 0.2778, 0.9613, 0.0408], ["H", "2i", 0.293, 0.5016, 0.6903], ["H", "2i", 0.2946, 0.014, 0.5027], ["H", "2i", 0.2974, 0.462, 0.9067], ["H", "2i", 0.3916, 0.6469, 0.5056], ["H", "2i", 0.3977, 0.1821, 0.2206], ["H", "2i", 0.4387, 0.1036, 0.3168], ["H", "2i", 0.4514, 0.1517, 0.6158], ["H", "2i", 0.497, 0.0135, 0.8966], ["B", "2i", 0.0322, 0.6497, 0.4716], ["B", "2i", 0.1033, 0.6565, 0.6328], ["B", "2i", 0.1516, 0.3992, 0.4406], ["B", "2i", 0.1775, 0.5011, 0.6141], ["B", "2i", 0.2356, 0.5884, 0.5045], ["O", "2i", 0.1202, 0.0893, 0.9234], ["O", "2i", 0.2286, 0.2082, 0.7951], ["O", "2i", 0.3038, 0.8448, 0.1503], ["O", "2i", 0.391, 0.7244, 0.9554]]}}, "values": {"formation_energy_eV_per_atom": -0.275, "energy_above_hull_meV_per_atom": 311, "cohesive_energy_eV_per_atom": 4.9, "band_gap_eV": 3.67, "gap_is_direct": false, "least_direct_gap_eV": 3.77, "density_g_per_cm3": 1.41, "volume_Å3_per_atom": 8.64, "magnetic_order": "none", "covalent_groups_of_non_metals_per_formula_unit": {"C26H36B10O8": 1}, "dimensions_of_bonding": 0, "is_polar": false, "nearest_neighbours_Å": {"C–H": 1.08, "H–B": 1.18, "C–O": 1.21, "C–C": 1.39}, "neighbours": {"C1": "1 C at 1.50 Å and 5 B (2 at 1.71 and 3 at 1.72 Å)", "C2, C6 and C8": "1 H at 1.08 Å and 2 C at 1.39 to 1.40 Å (C–C–C 120 to 121°)", "C3, C5 and C9": "3 C at 1.39 to 1.50 Å", "C4 and C11": "2 O at 1.21 to 1.35 Å (124° apart) and 1 C at 1.48 to 1.49 Å", "C7 and C13": "2 H at 1.09 Å (108 to 109° apart), 1 O at 1.45 to 1.46 Å and 1 C at 1.50 to 1.51 Å (O–C–C 108°)", "C10 and C12": "3 H at 1.09 Å and 1 C at 1.50 to 1.51 Å", "H1, H4, H8, H11 and H14": "1 B at 1.18 Å", "H2, H3, H5, H6, H7, H9, H10, H12, H13, H15, H16, H17 and H18": "1 C at 1.08 to 1.09 Å", "B1, B2, B3, B4 and B5": "1 H at 1.18 Å, 1 C at 1.71 to 1.72 Å and 4 B at 1.75 to 1.77 Å", "O1 and O4": "1 C at 1.21 Å", "O2 and O3": "2 C at 1.34 to 1.46 Å (114 to 116° apart)"}, "lowest_mixture_of_other_formulas": [{"formula": "CH4", "space_group": "I-43m", "share_of_atoms": 0.562, "formation_energy_eV_per_atom": -0.258, "structure_is_from": "the Materials Project"}, {"formula": "C", "share_of_atoms": 0.212}, {"formula": "B2O3", "space_group": "Cmc2_1", "share_of_atoms": 0.148, "formation_energy_eV_per_atom": -2.582, "structure_is_from": "the Materials Project"}, {"formula": "B6O", "space_group": "R-3m", "share_of_atoms": 0.077, "formation_energy_eV_per_atom": -0.763, "structure_is_from": "the Materials Project"}], "energy_above_that_mixture_meV_per_atom": 311}, "measured": ["Measured at 100 K: a = 7.060 Å, b = 10.487 Å, c = 10.877 Å, α = 111.53°, β = 93.92° and γ = 103.99° (Kennedy et al., Chemistry of Materials, 2013; COD 4001822). The relaxed volume is 3.5% smaller. In the measured cell, the relaxed fractional coordinates put every atom but H within 0.06 Å of its measured place, and every H within 0.19 Å. A measured place of H is often rough, above all where it was found with X-rays, which hardly see H and put it too near the atom that it is bonded to."], "notes_on_the_results": {"notes": ["DFT reaches this structure both by itself and after a learned potential has taken the relaxation's first steps. No distortion of lower symmetry was looked for, except any that an order of spins or orbitals brings, so the crystal may be unstable against one.", "The strongest bonds, judged by their lengths, form separate C₂₆H₃₆B₁₀O₈ groups, and the shortest contact between those is H–H at 2.24 Å. Between atoms other than H it is C–O at 3.02 Å.", "No moments survive from a start with parallel spins.", "The band gap is indirect, from the zone-boundary point k = (0.5, −0.5, 0.5) to the zone-boundary point k = (0, 0.5, 0). The least direct gap lies at the zone-boundary point k = (0.5, −0.5, 0.5). Here k is in the reciprocal axes of the conventional cell."]}, "run_times": {"relaxation_and_ground_state": ["The learned potential PET-MAD, first guess at the structure, which DFT may not use (80 atoms): 63 s on 4 vCPUs (AMD EPYC).", "r²SCAN+rVV10 single point, 2 runs (80 atoms, spin-polarised): 24 s (18 k-points) and 50 s (16 k-points) on 16 vCPUs (Intel Xeon).", "r²SCAN+rVV10 relaxation, 4 runs (80 atoms): from 13 s (16 k-points, 2 steps) to 40 s (18 k-points, 14 steps) on 16 vCPUs, summing to 1.7 min.", "r²SCAN+rVV10 single point with band energies, 3 runs (80 atoms, 16 k-points): from 11 s (bands at 15 k-points) to 50 s (bands at 78 k-points) on 16 vCPUs, summing to 86 s.", "Together these used 74 vCPU-minutes."]}}